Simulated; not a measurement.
{"formula": "Sr2ZnGe2O7", "space_group": "P-42_1m", "property": "surface energy and band edges", "of": {"face": "(1 0 0)", "termination": "half a plane of ZnO, with O at 0.67 Å beneath it as cut"}, "method": {"name": "r²SCAN on a slab, with HSE06 for the band edges that are marked so", "program": "dft", "known_error": "In our tests on ten faces, ionisation energies were on average 0.4 eV off in HSE06 and 0.8 in r²SCAN, and up to 1.1 and 1.7 too low (MgO), and seven faces' affinities 0.3 and 0.4 eV off on average, and up to 0.9 and 1.2; the surface energy is untested."}, "notes": ["The band edges are the crystal's own, and leave out the face's states in the gap.", "The cut leaves half of one plane on each side, and a face that ends in a whole plane can have very different values.", "The cut breaks 11.5 Sr–O (2.58 to 2.87 Å), 4.6 Zn–O (1.95 Å) and 2.3 Ge–O (1.79 Å) bonds per nm², for the two new faces together.", "The slab is bare and stoichiometric. A learned potential (PET-OMat) chose its cut and starting positions, from which r²SCAN relaxed it, with its middle held. A reconstruction may have been missed.", "The remaining notes are on the crystal's structure and ground state.", "The gap in r²SCAN is typically 20 to 30% too narrow, by our tests."], "caution": "Some of these results are doubtful; see the notes after them.", "values": {"surface_energy_J_per_m2": 1.22, "ionisation_energy_eV": 6.46, "electron_affinity_eV": 2.69, "ionisation_energy_hse06_eV": 7.34, "electron_affinity_hse06_eV": 2.31, "gap_at_face_eV": 3.17, "filled_surface_states_above_valence_top_eV": 0.36, "empty_surface_states_below_conduction_bottom_eV": 0.24, "tensile_surface_stress_averaged_over_directions_N_per_m": 0.0, "outer_atoms_move_out_from_slab_middle_A": {"O": -0.65, "Zn": -0.67}}, "structure": {"cell": {"a": 8.153, "c": 5.33}, "sites": [["Sr", "4e", 0.1651, 0.6651, 0.4932], ["Zn", "2a", 0, 0, 0], ["Ge", "4e", 0.3569, 0.8569, 0.0474], ["O", "2c", 0, 0.5, 0.8199], ["O", "4e", 0.3616, 0.8616, 0.7245], ["O", "8f", 0.082, 0.1787, 0.7931]], "relaxed_in": "r²SCAN", "starting_structure": "a measured one from the Crystallography Open Database", "slab": {"atoms": 144, "thickness_A": 24.5, "surface_cell": {"a": 8.15, "b": 10.66, "gamma": 90.0}}}, "ground_state": {"method": "r²SCAN", "program": "dft", "energy_above_hull_meV_per_atom": 0, "magnetic_order": "none"}, "notes_on_the_results": {"notes": ["Relaxing moves O atoms by up to 1.3 Å, so the values are of a face that has rearranged, and may no longer end as it was cut.", "Another cut of this face gives 1.14 J/m²."]}, "run_times": {"this_property": ["The learned potential PET-OMat, first guess at the structure, which DFT may not use (24 atoms): 9 s on 4 vCPUs (AMD EPYC).", "The learned potential PET-OMat, screening and relaxations of candidate slabs, 3 runs (at most 128 atoms): from 3.0 min (1 face) to 16 min (12 faces) on 16 vCPUs (AMD EPYC), summing to 23 min.", "r²SCAN relaxation in a fixed cell, 2 runs (cell with vacuum, 7 steps): 1.7 min (72 atoms, 4 k-points) and 1.9 min (48 atoms, 8 k-points) on 4 vCPUs.", "r²SCAN single point, 4 runs: from 16 s (24 atoms, 40 k-points) to 3.5 min (72 atoms, 9 k-points, cell with vacuum) on 4 vCPUs, summing to 6.5 min.", "r²SCAN relaxation in a fixed cell, 6 runs (cell with vacuum): from 44 s (48 atoms, 8 k-points, 8 steps) to 2.4 min (144 atoms, 4 k-points, 8 steps) on 16 vCPUs (AMD EPYC), summing to 7.9 min.", "r²SCAN single point, 10 runs (cell with vacuum): from 19 s (48 atoms, 6 k-points) to 95 s (144 atoms, 6 k-points) on 16 vCPUs (AMD EPYC), summing to 7.5 min.", "r²SCAN single point, 3 runs: from 17 s (24 atoms, 36 k-points) to 37 s (48 atoms, 6 k-points, cell with vacuum) on 4 vCPUs (AMD EPYC), summing to 81 s.", "r²SCAN single point with band energies, 4 runs (cell with vacuum): from 87 s (72 atoms, 8 k-points, bands at 18 k-points) to 4.3 min (144 atoms, 6 k-points, bands at 14 k-points) on 16 vCPUs (AMD EPYC), summing to 11 min.", "r²SCAN single point with band energies, 2 runs (24 atoms, bands at 1 k-point): 14 s (16 k-points) and 16 s (36 k-points) on 4 vCPUs (AMD EPYC).", "HSE06 single point (24 atoms, 16 k-points): 33 s on 16 vCPUs (AMD EPYC).", "HSE06 single point, 4 runs (cell with vacuum): from 83 s (48 atoms, 6 k-points) to 3.6 min (96 atoms, 4 k-points) on 16 vCPUs (AMD EPYC), summing to 9.2 min.", "Together these used 17 vCPU-hours.", "These runs were for 4 cuts of its faces together."]}}